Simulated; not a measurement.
{"formula": "Na2YMoO4(PO4)", "space_group": "Ibca", "property": "relaxed structure and formation energy", "method": {"name": "r²SCAN", "program": "dft", "known_error": "On oxides and halides in our tests, it missed measured formation enthalpies by 0.07 eV per atom and volumes by 1% on average. Its competing phases and elements may have used any of our builds. Put on one zero, their energies agreed within 0.13 meV per atom in nine of ten, but about one magnetic run in fifty ended in another state."}, "notes": ["A learned potential took the relaxation's first steps, and DFT finished it. No distortion of lower symmetry was looked for, except any that an order of spins or orbitals brings, so the crystal may be unstable against one.", "The hull is built from a list of measured and predicted phases of these elements, in the same method. Most of those were relaxed by a learned potential and then loosely by DFT, which in a few left the potential's cell as it was.", "In our tests the cohesive energies of 22 transition metals missed by 0.4 eV per atom on average, and a compound carries its elements' errors in proportion.", "A label such as O1 counts that element's sites, in the structure's order.", "Our list of phases has no other structure of this formula, so none was compared.", "In a wide-gap oxide of Ti, V, Nb, Ta, Mo or W, the gap in r²SCAN is typically 0 to 15% below the measured edge of absorption, by our tests."], "values": {"formation_energy_eV_per_atom": -2.707, "energy_above_hull_meV_per_atom": 22, "cohesive_energy_eV_per_atom": 5.63, "band_gap_eV": 4.64, "gap_is_direct": true, "least_direct_gap_eV": 4.64, "density_g_per_cm3": 3.47, "volume_Å3_per_atom": 14.36, "magnetic_order": "none", "dimensions_of_bonding": 3, "is_polar": false, "nearest_neighbours_Å": {"P–O": 1.53, "Mo–O": 1.76, "Na–O": 2.27, "Y–O": 2.28}, "neighbours": {"Na": "6 O at 2.27 to 3.02 Å [1 more O at 3.35 Å]", "Y": "8 O (4 at 2.28, 2 at 2.41 and 2 at 2.43 Å)", "Mo": "4 O (2 at 1.76 and 2 at 1.78 Å) [MoO₄ tetrahedron, angles 108 to 114°]", "P": "4 O (2 at 1.53 and 2 at 1.54 Å)", "O1": "1 Mo at 1.76 Å and 2 Na at 2.27 and 2.63 Å", "O2": "1 P at 1.54 Å, 2 Y at 2.28 and 2.43 Å and 1 Na at 2.90 Å", "O3": "1 Mo at 1.78 Å, 1 Y at 2.28 Å and 1 Na at 3.02 Å", "O4": "1 P at 1.53 Å, 2 Na at 2.35 and 2.42 Å and 1 Y at 2.41 Å"}, "shortest_distances_of_other_pairs_Å": {"Na–P": 3.23, "Na–Y": 3.63, "Na–Na": 3.66, "Na–Mo": 3.68, "Y–Mo": 3.74, "Y–Y": 3.85}, "lowest_mixture_of_other_formulas": [{"formula": "Na2MoO4", "space_group": "Fd-3m", "share_of_atoms": 0.538, "formation_energy_eV_per_atom": -2.239, "structure_is_from": "the Materials Project"}, {"formula": "YPO4", "space_group": "I4_1/amd", "share_of_atoms": 0.462, "formation_energy_eV_per_atom": -3.301, "structure_is_from": "the Materials Project"}], "energy_above_that_mixture_meV_per_atom": 22}, "structure": {"cell": {"a": 6.89, "b": 12.099, "c": 17.914}, "sites": [["Na", "16f", 0.0089, 0.0515, 0.154], ["Y", "8d", 0.25, 0.3212, 0], ["Mo", "8e", 0, 0.25, 0.3212], ["P", "8d", 0.25, 0.0684, 0], ["O", "16f", 0.0377, 0.1302, 0.7679], ["O", "16f", 0.075, 0.1474, 0.0075], ["O", "16f", 0.2088, 0.2276, 0.378], ["O", "16f", 0.2384, 0.0072, 0.5686]], "relaxed_in": "r²SCAN", "before_relaxation": {"source": "a calculated one from the Materials Project", "space_group": "Ibca", "cell": {"a": 6.97, "b": 12.244, "c": 18.22}, "sites": [["Na", "16f", 0.0106, 0.058, 0.1529], ["Y", "8d", 0.25, 0.3221, 0], ["Mo", "8e", 0, 0.25, 0.3219], ["P", "8d", 0.25, 0.0691, 0], ["O", "16f", 0.0406, 0.1306, 0.7679], ["O", "16f", 0.0759, 0.1482, 0.0081], ["O", "16f", 0.2096, 0.2258, 0.3788], ["O", "16f", 0.2369, 0.0063, 0.568]]}}, "notes_on_the_results": {"notes": ["Through its 6 O, Na shares a face with 1 Y, edges with 1 Na and 1 P, and corners with 2 Na (Na–O–Na 100°), 2 Y, 3 Mo and 1 P. Through its 8 O, Y shares faces with 2 Na, edges with 2 Y and 2 P, and corners with 4 Na, 2 Mo and 2 P. Through its 4 O, Mo shares corners with 6 Na and 2 Y. Through its 4 O, P shares edges with 2 Na and 2 Y, and corners with 2 Na and 2 Y.", "The formation energy is relative to bcc Na, hcp Y (ferromagnetic in r²SCAN, unlike the real metal; the moments lower that metal by about 40 meV per Y atom), bcc Mo, black P (measured enthalpies usually start from red P or else from white P, which lies higher) and O₂ molecules.", "The relaxed crystal is itself among the listed phases, one from the Materials Project, and the Materials Project or the COD lists a sample in its space group.", "No moments survive from a start with parallel spins.", "The band gap is direct, at the zone-boundary point k = (0, 0, 1). Here k is in the reciprocal axes of the conventional cell."]}, "run_times": {"relaxation_and_ground_state": ["The learned potential PET-MAD, first guess at the structure, which DFT may not use (52 atoms): 17 s on 4 vCPUs (AMD EPYC).", "r²SCAN single point, 2 runs (52 atoms): 16 s (16 k-points, spin-polarised) and 19 s (72 k-points) on 16 vCPUs (AMD EPYC).", "r²SCAN relaxation (52 atoms, 16 k-points, 7 steps): 21 s on 16 vCPUs (AMD EPYC).", "r²SCAN single point with band energies, 2 runs (52 atoms, 16 k-points): 13 s (bands at 10 k-points) and 26 s (bands at 36 k-points) on 16 vCPUs (AMD EPYC).", "Together these used 26 vCPU-minutes."]}}